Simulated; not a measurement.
{"title": "The resistivity that dilute Mg adds to Al3Sc", "method": "Plane-wave PAW DFT in our DFT code, at 570 eV with a Fermi–Dirac smearing of 0.1 eV. In a small cell of 64 sites, r²SCAN relaxed each defect from one or more shaken starts with no symmetry, and the lowest end was searched for lower electronic and magnetic states in each functional but LAK, which is run without spin, and only where r²SCAN finds no moment. A moment that gains under 0.01 eV is dropped. That form, and up to two within 0.2 eV of it, were then relaxed with their symmetry held in a large cell of 216 sites at the crystal's own lattice, which chose between them. The resistivity is that of a lone defect in the infinite metal, to all orders in the large cell's self-consistent potential (on 4×4×4 k-points), and is averaged over its equivalent sites and orientations. One at.% is one defect for each 100 of the crystal's atoms. PBEsol, RPBE and LAK take the same structure, scaled to their own volume of the crystal. It's the cold, dilute limit, with no phonons, clusters or Kondo effect, and with no spin–orbit coupling unless that is named.", "our tests": "In our r²SCAN tests on about ten symmetric defects in six good metals, a denser mesh or a smearing of 0.04 eV changed the resistivity by at most 2%, and a cell of half the size by at most 4% (or 5% for one very weak scatterer). On 28 impurities' places, about twice as many fresh starts of the same kinds found nothing lower by more than about 0.01 eV, but other kinds of start often did. The functionals' spread is no bound on the error. Where H, B, C, N, O, F, P, S, Cl or Ar stands for a host atom, it was also searched from farther off that site. That found a lower form or pair at about one site in five, as their records say. Other guests had that search only in a few roomy hosts. About 600 of the searched sites also had a wider search in VASP, which led to a still lower form or pair at about 4% of them, so some of the rest probably have one too.", "lab check": "This method passed its lab check on elemental metals. The main method differed from the measured residual resistivities of 67 solutes and vacancies, in 12 elemental metals, by 30% on average, where our limit for passing is 35%. The 6 vacancies were off by a factor of 1.6 on average (5 too high), and the 12 solutes in cobalt by a factor of 1.6 on average (11 too low). The worst was a magnetic solute, too low by a factor of 4.9 in r²SCAN, but within a quarter in three other functionals. The main method differed from 6 less certain values, among them Ru's only two, by a factor of 2.3 on average. We found no measurement for Rh, Ir or a compound.", "host": {"formula": "Al3Sc", "structure": "L12", "space group": "Pm-3m (221)", "a, b and c in r²SCAN, Å": [4.087, 4.087, 4.087]}, "defects": [{"defect": "Mg on the Sc site", "the added resistivity in the dilute limit, in µΩ·cm per at.%, as a mean over directions": {"r²SCAN": 7.26, "PBEsol": 7.82, "RPBE": 7.57, "LAK": 7.05}, "the methods' range, as % of their mean": 10, "that resistivity from the small cell, in r²SCAN": {"relaxed": 7.1, "with the host's atoms left on their sites": 6.94}, "the relaxed defect, in r²SCAN": {"nearest atoms' distances from it, Å (and those of their sites in the perfect crystal)": ["12 Al at 2.88 (2.89)"], "largest move of a host atom, Å": 0.01, "swelling of the crystal at a fixed number of sites, Å³, from the stress": 1.3, "Bader charge, e": 1.59, "host atoms' median Bader charges, e": {"Sc": 1.26, "Al": -0.42}}, "search": {"starts": 1}}, {"defect": "Mg on the Al site", "the added resistivity in the dilute limit, in µΩ·cm per at.%, as a mean over directions": {"r²SCAN": 1.87, "PBEsol": 1.8, "RPBE": 1.79, "LAK": 1.92}, "the methods' range, as % of their mean": 7, "that resistivity from the small cell, in r²SCAN": {"relaxed": 1.83, "with the host's atoms left on their sites": 1.44}, "the relaxed defect, in r²SCAN": {"nearest atoms' distances from it, Å (and those of their sites in the perfect crystal)": ["8 Al at 2.91 (2.89)", "4 Sc at 2.94 (2.89)"], "largest move of a host atom, Å": 0.05, "swelling of the crystal at a fixed number of sites, Å³, from the stress": 6.1, "Bader charge, e": 1.47, "host atoms' median Bader charges, e": {"Sc": 1.26, "Al": -0.42}}, "search": {"starts": 1}}], "where it sits": {"about": "Each place's energy over the lowest one's, in eV, with any host atom that it replaces returned to the crystal. Vibrations are left out, and this doesn't say how much dissolves. The energies depend on the host's chemical potentials, and are given at the two outer bounds, where one of its own point defects costs nothing. A compound that forms a second phase first can stop an eV or more short of either. A functional is left out if those defects lack it, or if in it they would form by themselves. A place that is lowest at both bounds is lowest at any composition, and otherwise these don't settle it.", "at the bound that is rich in Al": {"on the Sc site": {"r²SCAN": 0.0, "PBEsol": 0.0, "RPBE": 0.0}, "on the Al site": {"r²SCAN": 0.81, "PBEsol": 0.84, "RPBE": 0.64}}, "at the bound that is rich in Sc": {"on the Sc site": {"r²SCAN": 2.65, "PBEsol": 2.53, "RPBE": 2.33}, "on the Al site": {"r²SCAN": 0.0, "PBEsol": 0.0, "RPBE": 0.0}}, "halfway between those": {"on the Sc site": {"r²SCAN": 0.92, "PBEsol": 0.85, "RPBE": 0.85}, "on the Al site": {"r²SCAN": 0.0, "PBEsol": 0.0, "RPBE": 0.0}}}, "series": ["The resistivity of Mg in place of an atom in conductors for wiring", "The resistivity of foreign atoms on the Sc site of Al3Sc", "The resistivity of foreign atoms on the Al site of Al3Sc"], "structures, in r²SCAN": {"crystal": {"primitive vectors, Å": [[4.0871, 0.0, 0.0], [0.0, 4.0871, 0.0], [0.0, 0.0, 4.0871]], "atoms, Å": ["Sc 0 0 0", "Al 0 2.0435 2.0435", "Al 2.0435 0 2.0435", "Al 2.0435 2.0435 0"], "supercell, in primitive vectors": [[3, 0, 3], [0, 3, 3], [-3, 0, 3]]}, "Mg on the Sc site": {"place in the crystal, Å": [0.0, 0.0, 0.0], "nearest atoms, from there": ["Mg 0 0 0", "Al -2.04 -2.04 0", "Al 0 2.04 2.04", "Al 2.04 0 2.04", "Al 2.04 2.04 0", "Al 0 2.04 -2.04", "Al 2.04 0 -2.04", "Al 0 -2.04 -2.04", "Al 0 -2.04 2.04", "Al 2.04 -2.04 0", "Al -2.04 0 -2.04", "Al -2.04 0 2.04", "Al -2.04 2.04 0", "Sc 4.095 0 0", "Sc 0 0 4.095", "Sc 0 0 -4.095", "Sc 0 4.095 0", "Sc 0 -4.095 0", "Sc -4.095 0 0"]}, "Mg on the Al site": {"place in the crystal, Å": [0.0, 2.044, 2.044], "nearest atoms, from there": ["Mg 0 0 0", "Al -2.049 0 2.064", "Al 2.049 -2.064 0", "Al 2.049 0 -2.064", "Al 2.049 0 2.064", "Al 2.049 2.064 0", "Al -2.049 -2.064 0", "Al -2.049 0 -2.064", "Al -2.049 2.064 0", "Sc 0 -2.079 -2.079", "Sc 0 -2.079 2.079", "Sc 0 2.079 2.079", "Sc 0 2.079 -2.079", "Al 0 0 4.084", "Al 0 0 -4.084", "Al 0 4.084 0", "Al 0 -4.084 0", "Al 4.092 0 0", "Al -4.092 0 0"]}}, "run_times": ["r²SCAN relaxation of the perfect crystal in our DFT code (4 atoms): 6 s on 8 vCPUs (AMD EPYC).", "r²SCAN relaxations from several starts, without symmetry, in our DFT code, 2 runs (64 atoms): 191 to 194 s each on 16 vCPUs (AMD EPYC).", "r²SCAN search for lower electronic states in our DFT code, 2 runs (64 atoms): 110 to 125 s each on 16 vCPUs (AMD EPYC).", "PBEsol stresses of the perfect crystal, for its volume, in our DFT code (4 atoms): 9 s on 8 vCPUs (AMD EPYC).", "PBEsol search for lower electronic states in our DFT code, 2 runs (64 atoms): 50 to 57 s each on 16 vCPUs (AMD EPYC).", "RPBE stresses of the perfect crystal, for its volume, in our DFT code (4 atoms): 8 s on 8 vCPUs (AMD EPYC).", "RPBE search for lower electronic states in our DFT code, 2 runs (64 atoms): 60 to 68 s each on 16 vCPUs (AMD EPYC).", "r²SCAN relaxation in our DFT code, 2 runs (216 atoms): 53 to 82 s each on 16 vCPUs (AMD EPYC).", "r²SCAN residual resistivity in our DFT code, 6 runs (64 to 216 atoms): 24 to 344 s each on 16 vCPUs (AMD EPYC).", "PBEsol residual resistivity in our DFT code, 2 runs (216 atoms): 173 to 348 s each on 16 vCPUs (AMD EPYC).", "RPBE residual resistivity in our DFT code, 2 runs (216 atoms): 141 to 201 s each on 16 vCPUs (AMD EPYC).", "LAK stresses of the perfect crystal, for its volume, in our DFT code (4 atoms): 9 s on 8 vCPUs (AMD EPYC).", "LAK residual resistivity in our DFT code, 2 runs (216 atoms): 155 to 251 s each on 16 vCPUs (AMD EPYC).", "r²SCAN single point on the perfect supercell in our DFT code, 2 runs (64 to 216 atoms): 6 to 18 s each on 16 vCPUs (AMD EPYC).", "PBEsol single point on the perfect supercell in our DFT code (216 atoms): 18 s on 16 vCPUs (AMD EPYC).", "RPBE single point on the perfect supercell in our DFT code (216 atoms): 18 s on 16 vCPUs (AMD EPYC).", "r²SCAN stresses of the perfect crystal, for its volume, in our DFT code (4 atoms): 10 s on 8 vCPUs (AMD EPYC)."]}